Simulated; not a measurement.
{"formula": "Sr2MnMoN4", "space_group": "Pmmn", "property": "phonon spectrum", "method": {"name": "harmonic phonons by finite displacements in r²SCAN", "program": "Our DFT code for the forces and phonopy 4.13 for the interpolation, with our own scripts for the force constants and sums", "known_error": "In our tests of r²SCAN, 11 of 136 crystals with a measured structure had an imaginary mode, and in 7 crystals whose lowest mode was at 20i to 73i cm⁻¹, VASP's lay within 9 cm⁻¹ of it."}, "notes": ["The force constants are from frozen waves at 8 distinct wavevectors, on a superlattice that is at least 11 Å across.", "The LO–TO splitting is from Born charges and ε∞ found by perturbation theory in our DFT code with PBEsol+U, on the crystal as relaxed in PBEsol+U, with a U of 3.9 eV on Mn and 4.38 eV on Mo, so the longitudinal modes and the highest frequency are less sure than the rest.", "The optical frequencies at Γ are without the shift of the longitudinal modes.", "The zone's boundary is listed only where a wave doubles the cell.", "The dispersion's lines are in the reciprocal axes of the conventional cell, and run from Γ up to the wave that doubles the primitive cell. A point with * is interpolated, which is least sure for the lowest branches, and can make a real mode imaginary. At ζ = 0 the longitudinal modes have their shift for that direction.", "A negative frequency is an imaginary one.", "Wavevectors q are in the reciprocal axes of the conventional cell.", "The remaining notes are on the crystal's structure and ground state.", "r²SCAN can choose the wrong magnetic order, or give one to a crystal that really has none."], "caution": "Some of these results are doubtful; see the notes after them.", "structure": {"origin_choice": 2, "cell": {"a": 5.84, "b": 7.104, "c": 6.126}, "sites": [["Sr", "4e", 0.25, 0.0012, 0.2422], ["Mn", "2a", 0.25, 0.25, 0.7791], ["Mo", "2b", 0.25, 0.75, 0.8034], ["N", "4e", 0.25, 0.52, 0.6521], ["N", "4f", 0.5017, 0.25, 0.0083]], "relaxed_in": "r²SCAN", "starting_structure": "a calculated one from the Alexandria database"}, "values": {"has_imaginary_modes": true, "most_imaginary_frequency_cm-1": -32, "most_imaginary_at": "q = (0, 0, 1/2)", "highest_frequency_cm-1": 894, "optical_frequencies_at_gamma_cm-1": [76, 81, 93, 95, 107, 123, 126, 134, 148, 151, 157, 157, 173, 176, 183, 195, 205, 212, 215, 231, 233, 239, 240, 244, 254, 332, 336, 338, 341, 364, 383, 397, 408, 429, 438, 439, 458, 650, 695, 719, 725, 734, 759, 867, 883], "highest_longitudinal_frequency_at_gamma_cm-1": 894, "frequencies_at_zone_boundary_cm-1": {"q = (0, 0, 1/2)": [-32, 37, 73, 78, 87, 95, 114, 119, 123, 135, 138, 142, 147, 149, 155, 159, 170, 171, 173, 186, 191, 224, 231, 235, 241, 250, 255, 261, 307, 340, 344, 347, 357, 376, 403, 418, 426, 454, 455, 466, 654, 685, 721, 734, 742, 785, 868, 892], "q = (0, 1/2, 0)": [59, 59, 63, 63, 95, 95, 118, 118, 122, 122, 136, 136, 150, 150, 181, 181, 183, 183, 194, 194, 219, 219, 220, 220, 247, 247, 249, 249, 332, 332, 345, 345, 369, 369, 415, 415, 435, 435, 442, 442, 709, 709, 727, 727, 764, 764, 875, 875], "q = (0, 1/2, 1/2)": [66, 66, 86, 86, 92, 92, 124, 124, 134, 134, 137, 137, 145, 145, 166, 166, 166, 166, 199, 199, 205, 205, 222, 222, 237, 237, 259, 259, 319, 319, 351, 351, 362, 362, 415, 415, 442, 442, 452, 452, 688, 688, 727, 727, 765, 765, 879, 879], "q = (1/2, 0, 0)": [81, 81, 85, 85, 95, 95, 122, 122, 125, 125, 146, 146, 148, 148, 161, 161, 177, 177, 203, 203, 231, 231, 239, 239, 251, 251, 262, 262, 329, 329, 359, 359, 375, 375, 404, 404, 418, 418, 431, 431, 671, 671, 718, 718, 815, 815, 873, 873], "q = (1/2, 0, 1/2)": [82, 82, 93, 93, 102, 102, 112, 112, 123, 123, 135, 135, 155, 155, 167, 167, 178, 178, 209, 209, 216, 216, 244, 244, 244, 244, 264, 264, 318, 318, 358, 358, 367, 367, 393, 393, 432, 432, 447, 447, 667, 667, 732, 732, 802, 802, 871, 871], "q = (1/2, 1/2, 0)": [92, 92, 93, 93, 108, 108, 110, 110, 129, 129, 137, 137, 157, 157, 180, 180, 195, 195, 204, 204, 219, 219, 226, 226, 251, 251, 259, 259, 315, 315, 374, 374, 379, 379, 407, 407, 411, 411, 430, 430, 696, 696, 704, 704, 814, 814, 869, 869], "q = (1/2, 1/2, 1/2)": [96, 96, 108, 108, 112, 112, 125, 125, 128, 128, 136, 136, 143, 143, 150, 150, 201, 201, 209, 209, 214, 214, 238, 238, 247, 247, 260, 260, 313, 313, 361, 361, 367, 367, 392, 392, 433, 433, 438, 438, 703, 703, 714, 714, 802, 802, 868, 868]}, "dispersion_cm-1": {"(ζ, 0, 0)": {"ζ = 0": [0, 0, 0, 81, 93, 95, 100, 107, 123, 126, 134, 148, 151, 157, 157, 173, 183, 194, 195, 205, 212, 215, 231, 233, 239, 244, 254, 269, 332, 336, 338, 353, 364, 383, 397, 408, 429, 438, 439, 458, 650, 695, 719, 725, 759, 824, 867, 883], "ζ = 1/4*": [40, 48, 77, 87, 91, 109, 110, 112, 124, 125, 135, 153, 153, 155, 155, 174, 175, 193, 195, 209, 220, 222, 226, 227, 242, 245, 265, 269, 325, 335, 356, 358, 359, 383, 403, 407, 420, 430, 433, 447, 656, 687, 719, 722, 779, 827, 867, 881], "ζ = 1/2": [81, 81, 85, 85, 95, 95, 122, 122, 125, 125, 146, 146, 148, 148, 161, 161, 177, 177, 203, 203, 231, 231, 239, 239, 251, 251, 262, 262, 329, 329, 359, 359, 375, 375, 404, 404, 418, 418, 431, 431, 671, 671, 718, 718, 815, 815, 873, 873]}, "(0, ζ, 0)": {"ζ = 0": [0, 0, 0, 76, 81, 93, 95, 107, 123, 126, 134, 148, 151, 157, 163, 173, 176, 183, 195, 205, 212, 215, 231, 239, 240, 244, 254, 266, 332, 336, 338, 341, 364, 383, 408, 409, 429, 438, 439, 458, 695, 719, 725, 734, 759, 770, 867, 883], "ζ = 1/8*": [-5, 20, 35, 79, 80, 94, 96, 112, 113, 130, 138, 149, 151, 158, 166, 171, 176, 182, 194, 202, 211, 215, 234, 234, 244, 244, 254, 263, 332, 337, 338, 341, 364, 382, 406, 414, 426, 438, 440, 457, 696, 720, 723, 734, 759, 769, 867, 882], "ζ = 1/4*": [17, 37, 68, 77, 88, 95, 96, 98, 122, 132, 143, 143, 156, 157, 173, 173, 176, 181, 192, 194, 209, 216, 229, 239, 245, 247, 250, 256, 333, 334, 341, 342, 364, 379, 407, 421, 422, 438, 440, 453, 699, 720, 722, 732, 760, 768, 869, 880], "ζ = 1/2": [59, 59, 63, 63, 95, 95, 118, 118, 122, 122, 136, 136, 150, 150, 181, 181, 183, 183, 194, 194, 219, 219, 220, 220, 247, 247, 249, 249, 332, 332, 345, 345, 369, 369, 415, 415, 435, 435, 442, 442, 709, 709, 727, 727, 764, 764, 875, 875]}, "(0, 0, ζ)": {"ζ = 0": [0, 0, 0, 76, 81, 93, 95, 107, 123, 126, 134, 148, 151, 157, 157, 173, 176, 183, 203, 205, 212, 215, 231, 233, 239, 240, 254, 265, 332, 336, 338, 341, 364, 383, 397, 408, 438, 439, 457, 466, 650, 695, 719, 725, 734, 801, 867, 894], "ζ = 1/4*": [-23, 29, 79, 81, 90, 94, 98, 99, 110, 131, 133, 146, 147, 149, 154, 173, 174, 185, 186, 194, 200, 219, 231, 237, 245, 246, 253, 260, 317, 340, 341, 342, 361, 380, 400, 411, 434, 453, 453, 462, 652, 690, 720, 732, 734, 794, 868, 893], "ζ = 1/2": [-32, 37, 73, 78, 87, 95, 114, 119, 123, 135, 138, 142, 147, 149, 155, 159, 170, 171, 173, 186, 191, 224, 231, 235, 241, 250, 255, 261, 307, 340, 344, 347, 357, 376, 403, 418, 426, 454, 455, 466, 654, 685, 721, 734, 742, 785, 868, 892]}}, "density_of_states": {"bin_width_cm-1": 50, "percent_of_modes": [1, 10, 16, 13, 14, 4, 6, 8, 11, 1, 0, 0, 0, 4, 5, 3, 1, 4], "percent_imaginary": 0.1}, "mean_frequency_cm-1": null, "zero_point_energy_meV_per_atom": null, "vibrational_entropy_J_per_K_mol_atoms": null, "isochoric_heat_capacity_J_per_K_mol_atoms": null}, "ground_state": {"method": "r²SCAN", "program": "our DFT code", "energy_above_hull_meV_per_atom": 20, "magnetic_order": "antiferromagnetic"}, "notes_on_the_results": {"notes": ["There are imaginary modes at 1 of the 8 wavevectors that were calculated. The lowest calculated mode is 32i cm⁻¹ at q = (0, 0, 1/2). It has 42% of its kinetic energy on Sr, 27% on Mo, 17% on N and 15% on Mn, and moves the atoms mostly along b. So the crystal would distort at 0 K, unless zero-point motion prevents it. Heat can make such a structure stable, which harmonic phonons can't show.", "The sums over the modes don't count as values, since they need every mode to be real. With every imaginary mode taken as a real one of the same size, the sums over the zone give a mean frequency of 320 cm⁻¹, a zero-point energy of 59.5 meV per atom, and at 298 K an entropy of 23.4 and a heat capacity of 19.9 J/(K·mol of atoms). The lowest gap in the spectrum runs from 271 to 307 cm⁻¹.", "The forces are those of its calculated antiferromagnetic order at 0 K.", "The remaining notes are on the crystal's structure and ground state.", "In rougher runs, whose k-points may differ, another magnetic order lies only 2.6 meV per Mn above the one that is given, and has a gap in r²SCAN that is about 0.4 eV wider.", "Without a U, the gap in r²SCAN of a compound with moments on an open d shell can be several times too narrow."]}, "run_times": {"this_property": ["Our DFT code, r²SCAN single point, 67 runs (spin-polarised): from 29 s (16 atoms, 256 k-points) to 4.6 min (32 atoms, 128 k-points) on 16 vCPUs, summing to 2.6 h.", "Our DFT code, PBEsol+U single point, 2 runs (16 atoms, spin-polarised): 20 s (36 k-points) and 58 s (150 k-points) on 4 vCPUs (Intel Xeon).", "Our DFT code, PBEsol+U relaxation (16 atoms, 36 k-points, spin-polarised, 6 steps): 44 s on 4 vCPUs (Intel Xeon).", "Our DFT code, PBEsol+U single point with band energies, 2 runs (16 atoms, 150 k-points, spin-polarised): 12 s (bands at 34 k-points) and 13 s (bands at 73 k-points) on 16 vCPUs (AMD EPYC).", "Our DFT code, PBEsol+U DFPT permittivity and Born charges with their ground state (16 atoms, 72 k-points, further k-points of its own for the field's response, spin-polarised): 65 s on 16 vCPUs (Intel Xeon).", "phonopy, phonon spectrum and thermal properties from given force constants (16 atoms): 3 s on 4 vCPUs (AMD EPYC).", "phonopy, phonon density of states from given force constants (16 atoms): 2 s on 4 vCPUs (AMD EPYC).", "phonopy, phonon dispersion from given force constants (16 atoms): 2 s on 4 vCPUs (AMD EPYC).", "Together these used 42 vCPU-hours."]}}